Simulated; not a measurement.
{"formula": "CaIn2SnBr6", "space_group": "R3", "property": "band gap", "method": {"name": "HSE06, without phonons or spin–orbit coupling, but for the values that name the coupling", "program": "dft", "known_error": "In our tests on 31 oxides and halides of Zn, Cd, Ga, In, Ge, Sn or Sb, HSE06's gap was nearly always narrower than the measured one, by 0.55 eV on average."}, "notes": ["The change that spin–orbit coupling makes to the gap is from HSE06 made self-consistent with it.", "Coordinates of k are in the reciprocal axes of the conventional cell."], "structure": {"cell": {"a": 7.993, "c": 18.933}, "sites": [["Ca", "3a", 0, 0, 0], ["In", "3a", 0, 0, 0.2225], ["In", "3a", 0, 0, 0.7217], ["Sn", "3a", 0, 0, 0.4995], ["Br", "9b", 0.0137, 0.5991, 0.2609], ["Br", "9b", 0.0304, 0.4143, 0.7621]], "relaxed_in": "r²SCAN+rVV10", "starting_structure": "a calculated one from the Alexandria database"}, "values": {"band_gap_eV": 3.46, "gap_type": "direct", "valence_top_at": "zone-boundary point k = (0, 0, 1.5)", "conduction_bottom_at": "zone-boundary point k = (0, 0, 1.5)", "least_direct_gap_eV": 3.46, "band_gap_with_spin_orbit_eV": 3.41, "least_direct_gap_with_spin_orbit_eV": 3.41}, "ground_state": {"method": "r²SCAN+rVV10", "program": "dft", "energy_above_hull_meV_per_atom": 60, "band_gap_eV": 2.98, "band_gap_with_spin_orbit_eV": 2.93, "magnetic_order": "none"}, "run_times": {"this_property": ["HSE06 single point with band energies, 2 runs (10 atoms): 18 s (16 k-points, bands at 1 k-point) and 30 s (3×3×3 k-mesh, bands at 3 k-points) on 16 vCPUs (Intel Xeon).", "HSE06+SOC single point with band energies (10 atoms, 16 k-points, bands at 1 k-point): 1.8 min on 16 vCPUs (Intel Xeon).", "Together these used 41 vCPU-minutes."]}}